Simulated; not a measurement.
{"formula": "RbLaSe4", "space_group": "P4/nbm", "property": "phonon spectrum", "method": {"name": "harmonic phonons by finite displacements in r²SCAN+rVV10", "program": "The DFT code for the forces and phonopy 4.13 for the interpolation, with our own scripts for the force constants and sums", "known_error": "In our tests of r²SCAN on insulators without moments, the highest optical frequency at Γ, without any longitudinal shift, was typically 1.3% from the measured one (91 crystals) and the entropy at 298 K 1.2% (62), with nine in ten within about 6 and 4%, but one soft polar mode was 30% too low."}, "notes": ["The force constants are from frozen waves at 6 distinct wavevectors, on a superlattice that is at least 12 Å across.", "The LO–TO splitting is from Born charges and ε∞ found by perturbation theory with r²SCAN.", "The sums over the modes are given whether or not the crystal survives to each temperature, and leave out anharmonicity and thermal expansion.", "An instability between the calculated wavevectors could be missed, as could a weak one to a uniform strain.", "The Debye temperature is that of a Debye spectrum with the same mean frequency, and can lie far from the usual one, which rests on the sound waves.", "The remaining notes are on the crystal's structure and ground state.", "The gap in r²SCAN+rVV10 is typically 20 to 30% too narrow, by our tests."], "caution": "Some of these results are doubtful; see the notes after them.", "structure": {"origin_choice": 2, "cell": {"a": 6.439, "c": 8.632}, "sites": [["Rb", "2a", 0.25, 0.25, 0], ["La", "2b", 0.25, 0.25, 0.5], ["Se", "8m", 0.1185, 0.8815, 0.2887]], "relaxed_in": "r²SCAN+rVV10", "starting_structure": "a calculated one from the Open Quantum Materials Database"}, "values": {"has_imaginary_modes": false, "highest_frequency_cm-1": 267, "optical_frequencies_at_gamma_cm-1": [12, 59, 59, 61, 61, 69, 69, 88, 93, 94, 94, 94, 94, 102, 105, 108, 117, 117, 117, 118, 118, 135, 144, 146, 146, 149, 150, 150, 164, 257, 258, 266, 267], "frequencies_at_zone_boundary_cm-1": {"Z": [25, 25, 27, 46, 50, 50, 61, 61, 69, 69, 81, 89, 92, 92, 94, 97, 97, 102, 116, 116, 116, 120, 120, 131, 137, 144, 145, 145, 149, 150, 150, 176, 257, 258, 266, 267], "R": [40, 40, 58, 58, 61, 61, 63, 63, 75, 75, 76, 76, 87, 87, 101, 101, 110, 110, 110, 110, 115, 115, 124, 124, 130, 130, 138, 138, 154, 154, 158, 158, 262, 262, 263, 263], "M": [41, 41, 58, 58, 59, 59, 66, 66, 67, 67, 70, 70, 87, 87, 94, 94, 96, 96, 115, 115, 121, 121, 128, 128, 135, 135, 146, 146, 149, 149, 158, 158, 261, 261, 262, 262], "X": [48, 48, 57, 57, 61, 61, 66, 66, 71, 71, 79, 79, 83, 83, 89, 89, 110, 110, 111, 111, 121, 121, 124, 124, 129, 129, 138, 138, 158, 158, 158, 158, 262, 262, 263, 263], "A": [51, 51, 60, 60, 61, 61, 67, 67, 70, 70, 71, 71, 82, 82, 82, 82, 99, 99, 122, 122, 122, 122, 122, 122, 135, 135, 146, 146, 149, 149, 156, 156, 261, 261, 262, 262]}, "dispersion_cm-1": {"(ζ, 0, 0)": {"ζ = 0": [0, 0, 0, 12, 59, 59, 61, 62, 69, 69, 88, 93, 94, 94, 94, 94, 102, 105, 108, 117, 117, 117, 118, 118, 135, 144, 146, 149, 150, 150, 164, 176, 257, 258, 266, 267], "ζ = 1/4*": [19, 31, 44, 45, 59, 59, 62, 64, 64, 70, 81, 87, 88, 88, 89, 101, 106, 107, 114, 114, 116, 119, 122, 125, 132, 136, 141, 148, 149, 150, 160, 171, 258, 260, 265, 266], "ζ = 1/2": [48, 48, 57, 57, 61, 61, 66, 66, 71, 71, 79, 79, 83, 83, 89, 89, 110, 110, 111, 111, 121, 121, 124, 124, 129, 129, 138, 138, 158, 158, 158, 158, 262, 262, 263, 263]}, "(ζ, ζ, 0)": {"ζ = 0": [0, 0, 0, 12, 59, 59, 61, 62, 69, 69, 88, 93, 94, 94, 94, 94, 102, 105, 108, 117, 117, 117, 118, 118, 135, 144, 146, 149, 150, 150, 164, 176, 257, 258, 266, 267], "ζ = 1/4*": [26, 32, 53, 54, 58, 61, 63, 65, 69, 71, 79, 80, 81, 88, 91, 95, 100, 110, 114, 116, 121, 121, 122, 125, 130, 133, 138, 147, 152, 152, 155, 169, 259, 261, 264, 264], "ζ = 1/2": [41, 41, 58, 58, 59, 59, 66, 66, 67, 67, 70, 70, 87, 87, 94, 94, 96, 96, 115, 115, 121, 121, 128, 128, 135, 135, 146, 146, 149, 149, 158, 158, 261, 261, 262, 262]}, "(0, 0, ζ)": {"ζ = 0": [0, 0, 0, 12, 59, 59, 61, 61, 69, 69, 88, 93, 94, 94, 94, 94, 102, 108, 117, 117, 117, 118, 118, 122, 135, 144, 146, 146, 149, 150, 150, 176, 257, 258, 266, 267], "ζ = 1/4*": [16, 16, 21, 30, 55, 55, 61, 61, 69, 69, 84, 92, 92, 93, 97, 97, 101, 102, 112, 115, 115, 120, 120, 132, 133, 144, 145, 145, 149, 150, 150, 176, 257, 258, 266, 267], "ζ = 1/2": [25, 25, 27, 46, 50, 50, 61, 61, 69, 69, 81, 89, 92, 92, 94, 97, 97, 102, 116, 116, 116, 120, 120, 131, 137, 144, 145, 145, 149, 150, 150, 176, 257, 258, 266, 267]}}, "density_of_states": {"bin_width_cm-1": 20, "percent_of_modes": [1, 3, 10, 17, 14, 14, 15, 13, 2, 0, 0, 0, 2, 9]}, "mean_frequency_cm-1": 117, "mean_frequency_by_element_cm-1": {"Rb": 74, "La": 114, "Se": 129}, "debye_temperature_of_the_mean_frequency_K": 225, "widest_gap_cm-1": 81, "branch_groups": [{"branches": 32, "range_cm-1": [0, 176], "kinetic_energy_percent": {"Se": 63, "La": 19, "Rb": 19}}, {"branches": 4, "range_cm-1": [257, 267], "kinetic_energy_percent": {"Se": 100}}], "zero_point_energy_meV_per_atom": 21.8, "vibrational_free_energy_meV_per_atom": {"50 K": 21, "100 K": 14, "200 K": -14, "298 K": -53, "600 K": -217, "1000 K": -494}, "vibrational_entropy_J_per_K_mol_atoms": {"50 K": 7.3, "100 K": 18.4, "200 K": 33.4, "298 K": 42.9, "600 K": 60.0, "1000 K": 72.7}, "isochoric_heat_capacity_J_per_K_mol_atoms": {"50 K": 12.1, "100 K": 19.4, "200 K": 23.2, "298 K": 24.1, "600 K": 24.7, "1000 K": 24.9}, "isochoric_specific_heat_at_298_K_J_per_g_K": 0.268, "mean_on_site_force_constant_N_per_m": {"Rb": 30, "La": 123, "Se": 98}, "rms_displacement_along_one_axis_at_298_K_Å": null, "rms_displacement_along_one_axis_at_0_K_Å": null, "rms_displacement_by_axis_at_298_K_Å": null}, "ground_state": {"method": "r²SCAN+rVV10", "program": "dft", "energy_above_hull_meV_per_atom": 7, "magnetic_order": "none"}, "notes_on_the_results": {"notes": ["No mode is imaginary at the wavevectors that were calculated. Between them the interpolation dips to 6i cm⁻¹ in a few modes, which is probably its own error.", "The optical frequencies at Γ are without the shift of the longitudinal modes, which takes none above the highest.", "The zone's boundary is listed only where a wave doubles the cell. The softest mode there has 67% of its kinetic energy on Se and 33% on La, and moves the atoms mostly perpendicular to c.", "The displacements are unsettled and may be far off, and the sums at 50 to 200 K are less sure than the rest, since they rest on the longest waves, which the interpolation makes too soft.", "The dispersion's lines are in the reciprocal axes of the conventional cell, and run from Γ up to the wave that doubles the primitive cell. A point with * is interpolated, which is least sure for the lowest branches, and can make a real mode imaginary. At ζ = 0 the longitudinal modes have their shift for that direction. Here the interpolation may well make the lowest modes too soft."]}, "run_times": {"this_property": ["r²SCAN+rVV10 single point (12 atoms, 64 k-points): 8 s on 4 vCPUs (AMD EPYC).", "r²SCAN+rVV10 single point, 27 runs: from 7 s (12 atoms, 64 k-points) to 39 s (24 atoms, 32 k-points) on 16 vCPUs, summing to 8.1 min.", "r²SCAN DFPT permittivity and Born charges with their ground state (12 atoms, 54 k-points, further k-points of its own for the field's response): 27 s on 16 vCPUs (AMD EPYC).", "phonopy, phonon spectrum and thermal properties from given force constants (12 atoms): 3 s on 4 vCPUs (Intel Xeon).", "phonopy, phonon density of states from given force constants (12 atoms): 1 s on 4 vCPUs (Intel Xeon).", "phonopy, phonon dispersion from given force constants (12 atoms): 2 s on 4 vCPUs (Intel Xeon).", "Together these used 2.3 vCPU-hours."]}}